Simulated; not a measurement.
{"formula": "C20H15Br2NO", "space_group": "P-1", "property": "refractive index and optical absorption", "method": {"name": "r²SCAN+rVV10 by independent particles, moved to HSE06's gap, without excitons, local fields, phonons or spin–orbit coupling", "program": "dft", "known_error": "In our tests on three crystals of molecules or rare-gas atoms the refractive index was 6 to 9% too high, partly because their relaxed cells are denser than the measured ones."}, "notes": ["Local fields, which are strong in a molecule or a molecular ion, would lower the index most along its bonds, and can halve the birefringence, though they hardly changed a carbonate's.", "The onsets rest on HSE06's gap, which is too narrow in such crystals, and leave out excitons, which lower a real edge and so take back much of that error, or reverse it. In our two tests, that gap lay 0.3 and 0.4 eV above the measured edge of absorption.", "Coordinates of k are in the reciprocal axes of the conventional cell.", "The remaining notes are on the crystal's structure and ground state.", "In a crystal of molecules, the gap in r²SCAN+rVV10 was typically 35 to 45% narrower than by G₀W₀ in our tests."], "caution": "The crystal's structure or ground state is in some doubt; see the notes after the results.", "values": {"refractive_index_at_long_wavelengths": 1.89, "electronic_permittivity": 3.56, "refractive_index_at_589_nm": 1.99, "refractive_index_at_589_nm_by_polarisation": {"at 38° from a": 1.79, "at 55° from c": 1.98, "at 36° from c": 2.19}, "birefringence_at_long_wavelengths": 0.293, "birefringence_at_589_nm": 0.404, "abbe_number": 8.8, "onset_of_direct_absorption_at_1_per_μm_eV": 3.23, "onset_above_band_gap_eV": 0.07, "onset_of_direct_absorption_at_10_per_μm_eV": 3.25, "direct_absorption_at_589_nm_per_μm": 0, "efficiency_of_an_ideal_solar_cell_0.5_μm_thick_by_direct_absorption_percent": 2.2}, "structure": {"cell": {"a": 7.572, "b": 8.051, "c": 14.516, "alpha": 80.87, "beta": 78.71, "gamma": 81.09}, "sites": [["C", "2i", -0.0405, 0.4543, 0.2142], ["C", "2i", -0.0308, 0.5543, 0.1264], ["C", "2i", 0.0122, 0.9539, 0.2554], ["C", "2i", 0.1647, 0.9302, 0.7394], ["C", "2i", 0.1174, 0.3802, 0.2474], ["C", "2i", 0.1371, 0.5838, 0.0724], ["C", "2i", 0.194, -0.0183, 0.8996], ["C", "2i", 0.2082, 0.5066, 0.5232], ["C", "2i", 0.213, 0.6795, 0.4974], ["C", "2i", 0.2552, 0.8983, 0.8191], ["C", "2i", 0.2956, 0.3958, 0.4597], ["C", "2i", 0.3205, 0.9383, 0.9611], ["C", "2i", 0.2867, 0.4065, 0.1924], ["C", "2i", 0.2949, 0.5112, 0.1057], ["C", "2i", 0.3063, 0.7397, 0.4094], ["C", "2i", 0.3874, 0.4519, 0.3692], ["C", "2i", 0.3916, 0.6275, 0.3463], ["C", "2i", 0.4276, 0.7949, 0.8328], ["C", "2i", 0.4624, 0.8265, 0.9208], ["C", "2i", 0.4538, 0.3157, 0.2245], ["H", "2i", -0.0036, 0.8277, 0.2418], ["H", "2i", 0.0588, 0.9427, 0.3226], ["H", "2i", 0.0697, 0.0678, 0.9113], ["H", "2i", 0.1543, 0.3909, 0.8998], ["H", "2i", 0.1151, 1.0036, 0.1982], ["H", "2i", 0.1713, 0.5681, 0.7437], ["H", "2i", 0.137, 0.4568, 0.5918], ["H", "2i", 0.1479, 0.7675, 0.5466], ["H", "2i", 0.1097, 0.2977, 0.3145], ["H", "2i", 0.1457, 0.6633, 0.0044], ["H", "2i", 0.3096, 0.982, 0.0289], ["H", "2i", 0.3167, 0.8736, 0.3898], ["H", "2i", 0.4045, 0.7494, 0.6679], ["H", "2i", 0.426, 0.5366, 0.065], ["H", "2i", 0.4191, 0.2285, 0.0488], ["O", "2i", 0.2251, 0.8681, 0.6637], ["N", "2i", 0.517, 0.667, 0.6901], ["Br", "2i", 0.288, 0.1613, 0.4993], ["Br", "2i", 0.477, 0.2773, 0.7697]], "relaxed_in": "r²SCAN+rVV10", "starting_structure": "a measured one from the Crystallography Open Database"}, "ground_state": {"method": "r²SCAN+rVV10", "program": "dft", "energy_above_hull_meV_per_atom": 254, "magnetic_order": "none"}, "notes_on_the_results": {"notes": ["Every transition is moved up by 0.64 eV, which makes the least direct gap 3.23 eV, as in HSE06. The band gap in HSE06 is 3.16 eV, and without phonons nothing is absorbed between the two.", "The transition across r²SCAN+rVV10's least direct gap, at a point near k = (0.28, −0.22, 0.25), is weak: its Kane energy 2|p|²/m is 0.26 eV, as a mean over polarisations. The first transition at that point whose mean Kane energy is 1 eV or more lies 0.11 eV higher. But absorption is strong just above that gap, so the transition across the least direct gap doesn't describe the edge.", "Some polarisation reaches 1 per μm at 3.23 eV, and at 3.40 eV all of them do, a spread of 0.17 eV. The first polarisation lies at 40° from a and the last at 39° from b, 82° apart.", "Up to 10 eV, the mean ε₂, smoothed by 0.1 eV, has peaks of 5.7 at 3.4 eV, 2.2 at 4.4 eV, 4.4 at 5.4 eV and 1.6 at 8.7 eV.", "Sunlight (AM1.5G) offers 1.2 mA/cm² above the band gap of 3.16 eV, of which a film 500 nm thick on a mirror, with no reflection at its front, absorbs 0.8 by direct transitions. With only the radiative loss of a perfect absorber with that gap, a film's efficiency would be 2.2%.", "The remaining notes are on the crystal's structure and ground state.", "Its volume ends 6% smaller and its cell's a ends 7% shorter than in the measured structure from which it began. The calculation leaves out thermal and zero-point expansion."]}, "run_times": {"this_property": ["HSE06 single point with band energies (78 atoms, 8 k-points, bands at 5 k-points): 51 s on 32 vCPUs (Intel Xeon).", "r²SCAN+rVV10 single point with independent-particle optics (78 atoms, 24 k-points, 12-point k-mesh for the optics, 318 bands, k·p interpolation between the k-points): 37 s on 16 vCPUs (AMD EPYC).", "r²SCAN+rVV10 single point with independent-particle optics (78 atoms, 24 k-points, 1 k-point for the optics, 112 empty bands): 61 s on 16 vCPUs (Intel Xeon).", "Together these used 53 vCPU-minutes."]}}